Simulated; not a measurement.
{"material": "amorphous SiO₂/largely crystalline HfO₂ with an oxide layer of 50% C and 50% Ta", "family": "dipole layers between amorphous silica and largely crystalline hafnia", "design": {"dopant": "Ta", "codopant": "C", "share": 50}, "added_cations_1e14_per_cm2": {"C": 3.63, "Ta": 3.63}, "method": "Learned potentials made this structure. NEP89 quenched the two films, and PET-MAD relaxed them, and then, with every mass set to 25 u, melted the middle of the stack at 5000 K, held it at 3200 K for 4.5 ps, cooled it to 1400 K in 9 ps and then to 100 K, and relaxed it. r²SCAN at 500 eV (PAW, Γ point, dipole correction) then relaxed it for up to 12 steps, towards 0.12 eV/Å. Atoms tagged 0 stayed where the potentials put them, and those tagged 2 moved as one body. The undoped stacks' and crystalline oxides' values were calculated beforehand in the DFT code, with the same PAW files. A threshold shift is the vacuum step of a blank, which is the same stack with a layer of HfO₂, less this stack's. In trials with C alone, no chain of bonds joined the silica to the hafnia in 12 of 16 cells. The shift of such a cell is that of two separate faces with the oxide between them, and not of a bonded gate stack. About half of the carbon was free CO₂.", "check_against_measurements": "This method missed its check: for six elements, differences between mean shifts were 0.32 V off, where 0.25 was allowed and predicting no change gives 0.44. That supports a large change's direction, and not its size. The other quantities are unchecked.", "limits": "There is no silicon channel, gate metal or fixed charge, and the layer was put at the interface by hand. The potentials have no explicit long-range electrostatics. PET-MAD's energies favour large dipoles more than r²SCAN's do, so it probably exaggerates differences between layers. The slab's free faces can set its gap. The melt's height is fixed by an assumed volume for each oxide, which the added thickness mostly repeats.", "note": "This is one small glass. Its step scatters from glass to glass by 0.6 to 1.2 V, depending on the layer, so only the mean of many is a prediction. A state's shares are as the DFT code divides it among the atoms, and another division would give other shares.", "zero_of_the_shifts": "The blank only adds HfO₂ to HfO₂, which should shift nothing, yet its vacuum step lies 0.26 ± 0.05 V from that of the stack with no layer, for an unknown cause. So the zero of these shifts is unsure by about that much, and those from the blank were mostly more negative than the measured ones.", "threshold_shift_of_all_cells_V": {"mean": -0.28, "standard_error": 0.088, "cells": 122, "mean_from_the_stack_with_no_layer": -0.017}, "r2SCAN": {"vacuum_step_hafnia_less_silica_eV": -1.737, "slab_gap_eV": 4.02, "highest_filled_state_shares": {"O": 0.96, "Si": 0.0, "Hf": 0.03, "C": 0.0, "Ta": 0.0}, "lowest_empty_state_shares": {"O": 0.4, "Si": 0.0, "Hf": 0.58, "C": 0.0, "Ta": 0.02}, "threshold_shift_V": 0.276, "largest_force_left_eV_per_angstrom": 0.881, "dopants": {"C": {"effective_coordination_number": 2.25, "oxygen_bond_angstrom": 1.193, "share_of_its_oxygens_on_Si": 0.0, "share_of_its_oxygens_on_Hf": 0.33}, "Ta": {"effective_coordination_number": 4.68, "oxygen_bond_angstrom": 1.916, "share_of_its_oxygens_on_Si": 0.17, "share_of_its_oxygens_on_Hf": 0.67}}, "Si_O_Si_bridges": 46, "oxygens_on_one_Si": 4, "O_O_bonds": 0}, "structure_from_the_learned_potentials": {"cell_angstrom": [10.5, 10.5, 30.0], "elements": "O Si O O O O O O O O O O O Si Si Si O O Si Si O O O O Si Si O Si Si O Si O Si O O O O Si O Si Si O O O Si O O O O O Si O O O O O O O Si O Si O Si O O Si Si Si Si O O O Hf O O Hf Hf O O O O O O O O O O O O Hf O O O Hf O Hf O O O O O O Hf O Hf O O Hf Hf Hf O O Hf O O O Hf Hf O O O O Hf O Hf Hf O Hf O Hf O Hf O O Hf Hf O O O Hf O O O Hf O O O O O C O O Ta O C O Ta Ta C O O Ta O O O O O O C O", "tags": "01100111000100001100110111110001100100111000001010010110000111100011001111121122222111212221111211212221112211212222112211212122112221122211121211111111111111111111111111", "positions_angstrom": [[9.02, 7.674, 6.045], [8.369, 8.169, 11.922], [3.451, 7.398, 10.798], [6.569, 7.898, 8.654], [5.704, 0.952, 7.696], [1.633, 9.375, 12.622], [7.828, 6.624, 12.304], [3.008, 1.493, 9.756], [7.184, 9.766, 6.107], [5.627, 4.313, 5.478], [6.888, 3.154, 7.363], [1.303, 2.986, 10.935], [9.786, 10.264, 6.004], [10.114, 6.482, 6.383], [3.222, 9.884, 6.325], [6.782, 3.162, 5.735], [0.846, 7.096, 13.701], [4.265, 0.518, 17.638], [4.653, 4.762, 6.744], [9.652, 3.538, 6.019], [5.828, 6.054, 10.389], [0.881, 7.612, 10.564], [3.261, 10.345, 7.877], [5.908, 2.756, 9.731], [6.439, 5.803, 11.878], [2.168, 6.858, 9.95], [1.403, 10.05, 10.16], [0.765, 9.047, 11.295], [9.175, 4.836, 8.641], [6.327, 1.685, 5.244], [5.993, 0.391, 6.172], [6.847, 10.123, 10.017], [4.281, 7.802, 12.156], [0.166, 2.249, 5.878], [3.303, 5.57, 6.32], [0.388, 4.83, 12.532], [5.41, 5.811, 7.71], [2.508, 6.942, 6.737], [4.921, 9.272, 11.766], [5.654, 2.82, 11.332], [7.636, 8.913, 9.268], [2.224, 7.022, 8.329], [3.272, 8.268, 6.244], [9.987, 6.098, 7.975], [8.67, 9.215, 6.535], [1.891, 0.118, 5.703], [8.386, 7.99, 10.325], [4.352, 3.371, 7.581], [6.029, 1.294, 11.891], [10.084, 5.055, 5.572], [0.534, 0.724, 6.407], [9.843, 4.498, 10.079], [1.067, 7.062, 6.025], [2.42, 1.37, 12.498], [6.432, 4.134, 12.005], [8.748, 9.251, 8.157], [8.274, 3.358, 5.163], [9.363, 3.619, 7.602], [5.638, 2.512, 8.169], [4.056, 3.09, 11.532], [6.259, 10.187, 11.553], [3.391, 7.863, 13.505], [0.689, 4.482, 10.985], [4.597, 10.316, 5.604], [0.81, 0.624, 8.036], [6.348, 6.304, 8.91], [2.71, 2.245, 11.163], [1.88, 8.332, 13.83], [2.168, 0.381, 8.926], [7.698, 5.417, 8.905], [7.356, 9.357, 12.448], [1.902, 5.311, 10.293], [2.67, 0.051, 16.56], [8.979, 8.056, 19.42], [7.303, 2.753, 21.136], [2.0, 0.837, 24.404], [2.049, 1.808, 20.89], [7.392, 8.904, 17.633], [3.749, 7.236, 24.836], [3.749, 10.043, 24.777], [7.248, 10.044, 24.784], [7.251, 1.986, 24.835], [3.75, 4.793, 24.782], [7.413, 5.737, 20.724], [8.722, 0.199, 19.546], [3.754, 3.023, 21.301], [8.99, 4.84, 22.828], [0.382, 0.681, 20.554], [8.999, 7.561, 23.02], [8.999, 0.839, 24.407], [5.498, 10.088, 22.823], [5.276, 5.611, 19.389], [7.215, 8.342, 21.188], [6.891, 4.518, 19.18], [0.059, 5.75, 20.65], [2.0, 6.088, 24.409], [7.962, 5.638, 17.743], [6.033, 0.242, 19.769], [8.989, 10.088, 22.822], [7.497, 2.013, 14.717], [7.248, 4.795, 24.79], [5.499, 4.839, 22.827], [5.501, 0.838, 24.408], [5.498, 8.344, 19.318], [5.53, 6.946, 20.747], [3.672, 7.59, 21.19], [3.75, 1.984, 24.834], [0.25, 3.424, 23.308], [9.734, 4.579, 17.424], [1.792, 6.727, 20.773], [1.997, 4.835, 22.826], [1.787, 10.423, 18.434], [3.752, 8.673, 23.305], [2.001, 2.309, 23.017], [5.5, 7.56, 23.023], [1.997, 10.084, 22.821], [4.004, 9.752, 19.015], [0.213, 9.492, 19.398], [0.248, 10.043, 24.774], [0.251, 7.236, 24.834], [2.27, 2.842, 19.183], [3.287, 8.653, 17.338], [0.25, 8.672, 23.304], [0.282, 3.058, 21.225], [7.25, 3.429, 23.311], [9.19, 2.075, 20.502], [7.251, 7.237, 24.837], [3.75, 3.424, 23.308], [0.302, 8.322, 21.223], [9.048, 6.835, 21.026], [0.252, 1.984, 24.833], [8.998, 6.09, 24.412], [5.502, 2.311, 23.022], [3.597, 0.553, 20.548], [5.367, 1.964, 20.654], [5.501, 6.089, 24.412], [9.0, 2.312, 23.02], [0.249, 4.794, 24.779], [1.629, 7.846, 19.153], [1.547, 7.655, 17.033], [5.7, 2.959, 19.055], [2.0, 7.558, 23.019], [1.851, 6.11, 15.821], [7.249, 8.678, 23.308], [9.047, 1.551, 11.084], [8.379, 10.49, 15.425], [10.011, 4.532, 15.439], [1.128, 4.18, 17.953], [5.054, 6.18, 16.038], [1.935, 4.055, 18.942], [8.72, 7.408, 15.437], [10.37, 6.417, 17.591], [0.881, 5.284, 14.396], [3.693, 1.225, 15.086], [5.319, 7.255, 15.692], [9.808, 8.939, 12.065], [8.787, 7.605, 17.159], [2.254, 1.968, 14.293], [7.931, 0.996, 15.071], [5.6, 8.328, 15.362], [1.808, 8.974, 15.326], [7.302, 9.374, 19.444], [2.385, 5.05, 19.588], [5.3, 6.632, 12.681], [10.085, 1.76, 13.143], [1.181, 1.216, 15.574], [2.174, 3.852, 14.336], [10.335, 8.875, 17.357], [9.57, 1.659, 12.107], [8.887, 3.331, 18.921]]}, "structure_after_r2SCAN": {"cell_angstrom": [10.5, 10.5, 30.0], "elements": "O Si O O O O O O O O O O O Si Si Si O O Si Si O O O O Si Si O Si Si O Si O Si O O O O Si O Si Si O O O Si O O O O O Si O O O O O O O Si O Si O Si O O Si Si Si Si O O O Hf O O Hf Hf O O O O O O O O O O O O Hf O O O Hf O Hf O O O O O O Hf O Hf O O Hf Hf Hf O O Hf O O O Hf Hf O O O O Hf O Hf Hf O Hf O Hf O Hf O O Hf Hf O O O Hf O O O Hf O O O O O C O O Ta O C O Ta Ta C O O Ta O O O O O O C O", "tags": "01100111000100001100110111110001100100111000001010010110000111100011001111121122222111212221111211212221112211212222112211212122112221122211121211111111111111111111111111", "positions_angstrom": [[9.02, 7.674, 6.045], [8.406, 8.129, 11.914], [3.514, 7.343, 10.748], [6.569, 7.898, 8.654], [5.704, 0.952, 7.696], [1.662, 9.366, 12.607], [7.892, 6.574, 12.282], [3.02, 1.48, 9.756], [7.184, 9.766, 6.107], [5.627, 4.313, 5.478], [6.888, 3.154, 7.363], [1.32, 2.95, 10.959], [9.786, 10.264, 6.004], [10.114, 6.482, 6.383], [3.222, 9.884, 6.325], [6.782, 3.162, 5.735], [0.899, 7.096, 13.718], [4.592, 0.397, 17.611], [4.653, 4.762, 6.744], [9.652, 3.538, 6.019], [5.854, 6.022, 10.392], [0.939, 7.576, 10.59], [3.261, 10.345, 7.877], [5.908, 2.731, 9.734], [6.493, 5.768, 11.871], [2.205, 6.821, 9.938], [1.411, 10.031, 10.148], [0.792, 9.023, 11.287], [9.175, 4.836, 8.641], [6.327, 1.685, 5.244], [5.993, 0.391, 6.172], [6.901, 10.126, 10.032], [4.345, 7.765, 12.096], [0.166, 2.249, 5.878], [3.303, 5.57, 6.32], [0.483, 4.841, 12.503], [5.41, 5.811, 7.71], [2.508, 6.942, 6.737], [4.958, 9.244, 11.718], [5.678, 2.79, 11.337], [7.648, 8.902, 9.269], [2.224, 7.022, 8.329], [3.272, 8.268, 6.244], [9.987, 6.098, 7.975], [8.67, 9.215, 6.535], [1.891, 0.118, 5.703], [8.397, 7.968, 10.315], [4.352, 3.371, 7.581], [6.064, 1.269, 11.907], [10.084, 5.055, 5.572], [0.534, 0.724, 6.407], [9.865, 4.478, 10.069], [1.067, 7.062, 6.025], [2.47, 1.305, 12.492], [6.464, 4.101, 12.003], [8.748, 9.251, 8.157], [8.274, 3.358, 5.163], [9.363, 3.619, 7.602], [5.638, 2.512, 8.169], [4.079, 3.057, 11.552], [6.303, 10.163, 11.561], [3.435, 7.81, 13.425], [0.725, 4.456, 10.956], [4.597, 10.316, 5.604], [0.81, 0.624, 8.036], [6.348, 6.304, 8.91], [2.733, 2.212, 11.174], [1.952, 8.314, 13.79], [2.168, 0.381, 8.926], [7.698, 5.417, 8.905], [7.377, 9.296, 12.449], [1.938, 5.264, 10.239], [3.056, -0.019, 16.434], [9.21, 8.057, 19.328], [7.542, 2.858, 21.032], [2.254, 0.898, 24.321], [2.314, 1.844, 20.819], [7.629, 8.943, 17.536], [4.003, 7.297, 24.753], [4.003, 10.104, 24.694], [7.502, 10.106, 24.702], [7.505, 2.048, 24.752], [4.004, 4.855, 24.699], [7.673, 5.777, 20.667], [8.98, 0.201, 19.471], [4.013, 3.035, 21.228], [9.244, 4.902, 22.745], [0.666, 0.717, 20.387], [9.252, 7.623, 22.938], [9.253, 0.901, 24.324], [5.752, 10.15, 22.74], [5.506, 5.532, 19.425], [7.478, 8.376, 21.124], [7.139, 4.463, 19.18], [0.318, 5.788, 20.616], [2.254, 6.149, 24.326], [8.191, 5.607, 17.733], [6.3, 0.214, 19.78], [9.242, 10.15, 22.74], [7.258, 2.814, 15.474], [7.501, 4.857, 24.707], [5.752, 4.901, 22.745], [5.755, 0.9, 24.325], [5.78, 8.294, 19.226], [5.79, 6.945, 20.689], [3.924, 7.689, 21.085], [4.003, 2.045, 24.752], [0.504, 3.486, 23.226], [9.957, 4.574, 17.385], [2.041, 6.755, 20.704], [2.251, 4.897, 22.743], [2.065, 10.322, 18.272], [4.005, 8.735, 23.223], [2.254, 2.371, 22.934], [5.754, 7.622, 22.94], [2.251, 10.146, 22.738], [4.208, 9.641, 18.969], [0.458, 9.506, 19.271], [0.501, 10.105, 24.691], [0.504, 7.297, 24.752], [2.541, 2.865, 19.105], [3.561, 8.558, 17.257], [0.504, 8.734, 23.222], [0.533, 3.072, 21.148], [7.504, 3.491, 23.229], [9.456, 2.076, 20.434], [7.505, 7.299, 24.754], [4.004, 3.486, 23.225], [0.546, 8.37, 21.137], [9.299, 6.873, 20.958], [0.505, 2.046, 24.751], [9.252, 6.151, 24.329], [5.756, 2.373, 22.94], [3.823, 0.563, 20.427], [5.608, 1.948, 20.573], [5.755, 6.15, 24.33], [9.254, 2.374, 22.938], [0.502, 4.855, 24.697], [1.855, 7.835, 19.069], [1.758, 7.648, 16.96], [5.951, 2.905, 18.962], [2.254, 7.62, 22.936], [2.044, 6.096, 15.758], [7.503, 8.74, 23.226], [9.095, 1.515, 11.668], [8.096, 11.133, 15.558], [10.197, 4.488, 15.408], [1.356, 4.204, 17.916], [5.837, 7.042, 15.938], [2.184, 4.077, 18.882], [8.889, 7.424, 15.359], [10.568, 6.419, 17.52], [1.037, 5.265, 14.354], [3.966, 1.253, 14.972], [5.65, 8.118, 15.54], [9.838, 8.906, 12.049], [8.968, 7.583, 17.086], [2.458, 1.977, 14.274], [7.663, 1.713, 15.515], [5.465, 9.201, 15.134], [2.002, 8.962, 15.281], [7.556, 9.382, 19.366], [2.627, 5.069, 19.539], [5.375, 6.629, 12.667], [10.37, 2.014, 13.544], [1.507, 1.185, 15.622], [2.362, 3.861, 14.279], [10.522, 8.853, 17.268], [9.743, 1.764, 12.593], [9.154, 3.302, 18.864]]}, "run_times": ["melt and quench of 2 cells with the learned potential PET-MAD, 64 runs (170 atoms): 2,721 to 7,234 s each on 4 vCPUs (AMD EPYC, Intel Xeon).", "r²SCAN relaxation, 125 runs (170 atoms): 143 to 1,451 s each on 16 vCPUs (AMD EPYC, Intel Xeon).", "HSE06 single point, 4 runs (170 atoms): 526 to 774 s each on 16 vCPUs (AMD EPYC, Intel Xeon)."]}